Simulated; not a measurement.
{"formula": "Pb2ZrTiO6", "space_group": "R3m", "property": "point defect", "of": {"defect": "As on Ti's site"}, "method": {"name": "HSE06 supercell at one k-point, with the atoms relaxed from where r²SCAN left them after a search in PBEsol, and corrected for its size, with r²SCAN's changes of energy in a larger supercell of 130 atoms", "program": "VASP 6.6.1, with our DFT code for the band gap and the permittivities, and pydefect 0.10.1 for the correction", "known_error": "Twenty donors' levels were 0.13 eV from measured ones on average, but the eight deeper than 0.1 eV were 0.3 off and the worst 1.2; those tests had no larger supercell and no relaxation in the hybrid. This method failed a later check on impurities of many sorts, though it would have passed without the cases in Ge. It missed 11 of 52 measured levels, and we allowed at most a fifth. With each missed one put at a band edge, it was off by 17% of the gap on average, and a guess of mid-gap by 24%. That leaves out 54 more, which it hadn't settled or hadn't been run for. Of the 33 in hosts other than Ge it missed 2, and was off by 9%, against that guess's 24%."}, "notes": ["Charges from +1 to −1 were calculated, in a supercell of 60 atoms whose images lie 10.0 Å apart. There, at one mean-value k-point, away from Γ, VASP relaxed 13 defect structures with PBEsol, and then, with r²SCAN, the best at each charge that the defect held. A relaxation stops, often at its first step in the second functional, once it is predicted to gain under 4 meV more in the first or 8 meV in the second, and that gain is counted. One that runs out of steps may have up to 50 meV left. The size correction (after Kumagai and Oba) uses a static permittivity of 30 to 171 by axis.", "Only the nearest neighbours are listed, so longer bonds may be left out.", "In such a compound of Pb and Ti, HSE06's gap may be too wide as well as too narrow, and the levels' depths err with it.", "The remaining notes are on the crystal's structure and ground state.", "In a wide-gap oxide of Ti, V, Nb, Ta, Mo or W, the gap in r²SCAN is typically 0 to 15% below the measured edge of absorption, by our tests."], "caution": "The crystal's structure or ground state is in some doubt; see the notes after the results.", "structure": {"cell": {"a": 5.735, "c": 14.245}, "sites": [["Pb", "3a", 0, 0, 0], ["Pb", "3a", 0, 0, 0.4975], ["Zr", "3a", 0, 0, 0.7296], ["Ti", "3a", 0, 0, 0.2297], ["O", "9b", 0.1667, 0.8333, 0.2936], ["O", "9b", 0.1768, 0.8232, 0.7987]], "relaxed_in": "r²SCAN", "starting_structure": "a calculated one from the Materials Project"}, "values": {"host_band_gap_eV": 3.9, "stable_charges": [1, -1], "transition_levels": [{"charges": "+1/-1", "above_valence_band_eV": 2.52, "below_conduction_band_eV": 1.38}]}, "ground_state": {"method": "r²SCAN", "program": "our DFT code", "energy_above_hull_meV_per_atom": 31, "magnetic_order": "none"}, "notes_on_the_results": {"notes": ["VASP then relaxed the perfect cell and four of the defect's structures in HSE06, on the same lattice. The perfect cell's atoms moved by up to 0.03 Å, which gained 0.04 eV, and the defect's structures were given the same moves beforehand. The valence-band top is the perfect cell's highest level, moved by r²SCAN's step from its k-point to the true top. The gap of 3.90 eV is HSE06's by our DFT code on r²SCAN's structure, plus the 0.02 eV by which relaxing widened it at the cell's k-point. These values leave out spin–orbit coupling, which narrows the ground state's gap by 0.04 eV.", "With r²SCAN, VASP also relaxed the states that are stable or nearly so in a larger supercell, of 130 atoms whose images lie 12.8 Å apart, and corrected them likewise. That changed their energies by +0.04 eV at +1, −0.03 eV at 0 and −0.08 eV at −1. HSE06 wasn't run in that cell, and its energies at those charges are given the same changes.", "As the Fermi level rises through the gap, the defect's charge goes from +1 to −1. (+1/−1) lies 2.52 eV above the valence-band top and 1.38 eV below the conduction-band bottom. It takes more than one electron at once (negative U), and there the charge 0 lies 0.68 eV higher.", "Counting from the valence-band top, the study from r²SCAN's energies, in HSE06's gap of 3.88 eV on r²SCAN's structure, has (+1/−1) at 2.61 eV.", "At a charge of +1, it has 6 O at 1.82 to 1.92 Å, where Ti had 6 O at 1.88 to 2.10 Å. At a charge of −1, it has 3 O at 1.84 Å, where Ti had 6 O at 1.88 to 2.10 Å (of which 3 O are now 2.46 to 2.56 Å away), and lies 0.4 Å off the site.", "The defect's own relaxation in HSE06 gained 0.02 eV at +1, 0.01 eV at 0 and 0.11 eV at −1.", "The functionals r²SCAN, HSE06 and DD-RSH-CAM agree that this defect can turn positive (a donor level) or negative (an acceptor level), and that it is stable at a charge of +1 and −1. A level counts here however deep it is, and needn't dope the crystal. The one level that can be compared is (+1/−1): r²SCAN, HSE06 and DD-RSH-CAM put it 67%, 65% and 63% of the way up their gaps, and differ by 4% of the gap. These results aren't independent: each hybrid starts from r²SCAN's structures and spins and tries no other charge, and r²SCAN takes HSE06's band edges.", "The remaining notes are on the crystal's structure and ground state.", "Another structure of this formula, one from the Materials Project in space group P4mm, lies 10 meV per atom below the crystal."]}, "run_times": {"this_property": ["Our DFT code, r²SCAN single point (10 atoms, 4×4×4 k-mesh): 6 s on 4 vCPUs (AMD EPYC).", "Our DFT code, HSE06 single point with band energies (10 atoms, 50 k-points, bands at 3 k-points): 34 s on 16 vCPUs (AMD EPYC).", "Our DFT code, r²SCAN single point with band energies (10 atoms, 5×5×5 k-mesh, bands at 4 k-points): 7 s on 4 vCPUs (AMD EPYC).", "Our DFT code, r²SCAN DFPT Γ-point phonons, permittivity and Born charges with their ground state (10 atoms, 4×4×4 k-mesh, further k-points of its own for the field's response): 17 s on 16 vCPUs (AMD EPYC).", "Our DFT code, r²SCAN DFPT Γ-point phonons with their ground state (10 atoms, 320 k-points): 36 s on 16 vCPUs (AMD EPYC).", "pydefect, finite-size charge corrections, 20 runs: 2 to 4 s each on 4 vCPUs (AMD EPYC), summing to 57 s.", "Its runs, timed or not, include those on the perfect crystal, and the semilocal search for the defect's structures."]}}